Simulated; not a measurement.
{"formula": "AgGeSiP3", "space_group": "Cm", "property": "point defect", "of": {"defect": "Ge vacancy"}, "method": {"name": "r²SCAN supercell at one k-point, searched from several starting structures in PBEsol, corrected for its size, and set against HSE06's band edges", "program": "VASP 6.6.1, with our DFT code for the band edges and the permittivity, and pydefect 0.10.1 for the correction", "known_error": "This sort of defect wasn't checked systematically, but donors' levels deeper than 0.1 eV were 0.4 eV from measured ones on average, and anion vacancies' 0.6 eV; formation energies were 0.5 eV off for Schottky and Frenkel pairs, nearly all in halides, and a like calculation of neutral oxygen vacancies was 0.8 eV off; those tests had no host whose gap r²SCAN closes."}, "notes": ["Charges from +2 to −4 were calculated, in a supercell of 54 atoms whose images lie 11.3 Å apart. There, at one mean-value k-point, away from Γ, VASP relaxed 41 defect structures with PBEsol, and then, with r²SCAN, the best at each charge that the defect held. A relaxation stops, often at its first step in the second functional, once it is predicted to gain under 4 meV more in the first or 8 meV in the second, and that gain is counted. One that runs out of steps may have up to 50 meV left. The size correction (after Kumagai and Oba) uses a static permittivity of 12.0 to 12.7 by axis, from our DFT code's perturbation theory with r²SCAN. That functional gives this crystal next to no gap, so the permittivity is a rough one, from a coarse k-mesh that avoids the points of high symmetry, and with the response to a field in HSE06.", "At a charge of −2 or above, the vacancy's holes can bond the anions around it in many ways. So further starting structures brought those anions together, or moved one towards the empty site. The most promising new structures, if any, were also relaxed in r²SCAN, and count where it finds them clearly lower. A still lower one isn't ruled out."], "caution": "Some of these results are doubtful; see the notes after them.", "structure": {"cell": {"a": 12.743, "b": 3.753, "c": 5.608, "beta": 115.89}, "sites": [["Ag", "2a", 0, 0, 0], ["Ge", "2a", 0.3336, 0, 0.3368], ["Si", "2a", 0.6635, 0, 0.665], ["P", "2a", 0.1735, 0, 0.9139], ["P", "2a", 0.5033, 0, 0.2928], ["P", "2a", 0.8218, 0, 0.5803]], "relaxed_in": "r²SCAN", "starting_structure": "a calculated one from the Open Quantum Materials Database"}, "values": {"host_band_gap_eV": 0.31, "stable_charges": [0, -1, -2], "further_charges_may_be_stable": true, "transition_levels": [{"charges": "0/-1", "above_valence_band_eV": 0.12, "below_conduction_band_eV": 0.2}, {"charges": "-1/-2", "above_valence_band_eV": 0.18, "below_conduction_band_eV": 0.13, "kind": "shallow acceptor"}], "formation_energy_with_fermi_level_at_valence_band_top_eV": {"0": 1.08, "-1": 1.19, "-2": 1.37, "-3": 1.85, "-4": 2.75}, "formation_energy_with_fermi_level_in_mid_gap_eV": 1.04, "growth_for_these_energies": {"favours_the_defect": "most", "chemical_potentials_from_elements_at_0_K_eV": {"Ge": -0.04}, "in_equilibrium_with": ["the phases into which the crystal would decompose, in its place", "solid SiP₂ from the Materials Project", "solid Ag₃Ge₅P₆ from the Materials Project", "solid Ag₃GeP₇ (structure by analogy)", "solid AgSi₂P₃ from our own calculations"]}}, "ground_state": {"method": "r²SCAN", "program": "our DFT code", "energy_above_hull_meV_per_atom": 22, "magnetic_order": "none"}, "notes_on_the_results": {"notes": ["Aligned by the mean electrostatic potential, HSE06's valence-band top lies 0.24 eV below r²SCAN's, and its conduction-band bottom 0.15 eV above r²SCAN's, whose bands overlap by 0.08 eV with the supercell's settings. Since its bands meet or nearly do, r²SCAN's edges needn't be the same states as HSE06's, so whatever rests on them is rough. Unless it is said below, a deep level stays put while those edges move, so its depth changes by that edge's shift.", "The level (−1/−2) is shallow: no deeper state of its hole was found by a search that began in PBEsol, and a hydrogen-like model with a calculated band mass of 0.51 free-electron masses binds it by roughly 0.18 eV.", "At a charge of −2, one P atom nearby moves 2.0 Å, into the empty site, and then has 2 P at 2.16 to 2.22 Å and 1 Ag at 2.44 Å. At a charge of 0, one P atom nearby moves 2.4 Å, into the empty site, and then has 3 P at 2.23 to 2.31 Å and 1 Ag at 2.53 Å.", "At a charge of −4 it or the atoms near it can rearrange, but the best such structure that was found misses being stable by 0.76 eV where it comes nearest: its 4 nearest P (at first 2.28 to 2.36 Å away) move about 0.25 Å inwards.", "These energies put the crystal 22 meV per atom above its competing phases of other formulas, which is within the functional's error, so it is taken as level with them, which narrows the chemical potentials' range or fixes them.", "With the Fermi level at the conduction-band bottom, Si on Ge's site and a distant vacancy of Si together cost 0.6 eV less, so there this vacancy may turn into such a pair.", "With the Fermi level at the valence-band top, the formation energy is 3.92 eV at a charge of +2. By these runs that charge is never stable, and in a larger cell the defect may not keep it.", "The size correction reaches 2.8 eV, so the energy at a charge of −3 and −4 is less sure. At a charge of −2 and 0 it has in effect become P on Ge's site beside a vacancy of P. No barrier to that change was calculated, so a plain vacancy may persist, with other levels. With so narrow a gap in r²SCAN the bands are far from parabolic, so the band mass is rough, and so is a shallow level's depth. Only the nearest neighbours are listed, so longer bonds may be left out.", "The remaining notes are on the crystal's structure and ground state.", "The ground state's bands, in r²SCAN, touch or overlap only slightly, and that functional can close a real gap."]}, "run_times": {"this_property": ["Our DFT code, r²SCAN single point (6 atoms, 72 k-points): 7 s on 4 vCPUs (Intel Xeon Platinum 8375C).", "Our DFT code, HSE06 single point with band energies, 2 runs (6 atoms, 135 k-points): 49 s (bands at 5 k-points) and 71 s (bands at 4 k-points) on 16 vCPUs (AMD EPYC).", "Our DFT code, r²SCAN single point with band energies (6 atoms, 144 k-points, bands at 4 k-points): 8 s on 4 vCPUs (Intel Xeon 6975P-C).", "Our DFT code, r²SCAN DFPT permittivity and Born charges with their ground state (6 atoms, 72 k-points): 14 s on one H100 GPU.", "Our DFT code, HSE06 DFPT permittivity and Born charges with their ground state (6 atoms, 72 k-points): 8.4 min on 16 vCPUs (Intel Xeon 6975P-C).", "Our DFT code, r²SCAN DFPT Γ-point phonons with their ground state (6 atoms, 72 k-points): 19 min on 4 vCPUs (Intel Xeon Platinum 8259CL).", "pydefect, finite-size charge corrections, 35 runs: 1 to 3 s each on 4 vCPUs, summing to 81 s.", "Its runs, timed or not, include those on the perfect crystal, and any on an element, but not those behind its hull of competing phases."]}}